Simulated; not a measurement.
{"formula": "Cd(H2PO3)2·H2O", "space_group": "P-1", "property": "surface energy and band edges", "of": {"face": "(0 1 0)", "termination": "H, with O at 0.39 Å beneath it as cut"}, "method": {"name": "r²SCAN+rVV10 on a slab, with HSE06 for the band edges that are marked so", "program": "dft", "known_error": "In our tests on ten faces, ionisation energies were on average 0.4 eV off in HSE06 and 0.8 in r²SCAN, and up to 1.1 and 1.7 too low (MgO), and seven faces' affinities 0.3 and 0.4 eV off on average, and up to 0.9 and 1.2; the surface energy is untested."}, "notes": ["The band edges are the crystal's own, and leave out the face's states in the gap.", "Layers, chains or molecules can stay where the learned potential left them, with forces under the limit, so the outer atoms' moves are unsure.", "The cut breaks 4.0 Cd–O (2.33 Å) bonds per nm², for the two new faces together.", "The slab is bare and stoichiometric. A learned potential (PET-OMat) chose its cut and starting positions, from which r²SCAN+rVV10 relaxed it, with its middle held. A reconstruction may have been missed.", "The remaining notes are on the crystal's structure and ground state.", "The gap in r²SCAN+rVV10 is typically 20 to 30% too narrow, by our tests."], "structure": {"cell": {"a": 6.739, "b": 7.369, "c": 7.902, "alpha": 113.59, "beta": 111, "gamma": 94.9}, "sites": [["Cd", "2i", 0.0706, 0.2651, 0.3712], ["H", "2i", 0.1368, 0.8435, 0.0646], ["H", "2i", 0.1357, 0.4377, 0.9404], ["H", "2i", 0.31, 0.7698, 0.9758], ["H", "2i", 0.3714, 0.9501, 0.5994], ["H", "2i", 0.3944, 0.2551, 0.1264], ["H", "2i", 0.4841, 0.3104, 0.6987], ["P", "2i", 0.188, 0.2582, 0.8401], ["P", "2i", 0.3888, 0.7477, 0.5311], ["O", "2i", -0.0018, 0.0799, 0.7678], ["O", "2i", 0.1577, 0.7758, 0.9397], ["O", "2i", 0.1908, 0.6217, 0.5213], ["O", "2i", 0.2508, 0.2716, 0.6788], ["O", "2i", 0.3686, 0.6744, 0.3094], ["O", "2i", 0.3888, 0.2529, 0.3262], ["O", "2i", 0.4083, 0.2571, 0.0043]], "relaxed_in": "r²SCAN+rVV10", "starting_structure": "a measured one from the Crystallography Open Database", "slab": {"atoms": 96, "thickness_A": 19.5, "surface_cell": {"a": 6.74, "b": 7.9, "gamma": 69.0}}}, "values": {"surface_energy_J_per_m2": 0.27, "ionisation_energy_eV": 7.84, "electron_affinity_eV": 2.07, "ionisation_energy_hse06_eV": 8.62, "electron_affinity_hse06_eV": 1.63, "gap_at_face_eV": 5.6, "filled_surface_states_above_valence_top_eV": 0.16, "tensile_surface_stress_averaged_over_directions_N_per_m": 0.4, "outer_atoms_move_out_from_slab_middle_A": {"H": 0.09}}, "ground_state": {"method": "r²SCAN+rVV10", "program": "dft", "energy_above_hull_meV_per_atom": 9, "magnetic_order": "none"}, "notes_on_the_results": {"notes": ["Another cut of this face gives 0.31 J/m²."]}, "run_times": {"this_property": ["The learned potential PET-OMat, first guess at the structure, which DFT may not use (32 atoms): 18 s on 4 vCPUs (Intel Xeon).", "The learned potential PET-OMat, screening and relaxations of candidate slabs, 4 runs: from 4.9 min (at most 200 atoms, 1 face) to 22 min (at most 128 atoms, 17 faces) on 16 vCPUs, summing to 38 min.", "r²SCAN+rVV10 relaxation in a fixed cell, 8 runs (cell with vacuum): from 42 s (64 atoms, 9 k-points, 9 steps) to 2.5 min (192 atoms, 6 k-points, 10 steps) on 16 vCPUs, summing to 9.2 min.", "r²SCAN+rVV10 single point, 15 runs: from 5 s (32 atoms, 36 k-points) to 62 s (192 atoms, 6 k-points, cell with vacuum) on 16 vCPUs (AMD EPYC), summing to 5.1 min.", "r²SCAN+rVV10 single point with band energies, 5 runs: from 6 s (32 atoms, 3×3×3 k-mesh, bands at 1 k-point) to 2.5 min (192 atoms, 6 k-points, bands at 17 k-points, cell with vacuum) on 16 vCPUs (AMD EPYC), summing to 5.3 min.", "HSE06 single point with band energies (32 atoms, 3×3×3 k-mesh, bands at 3 k-points): 33 s on 16 vCPUs (AMD EPYC).", "HSE06 single point, 4 runs (cell with vacuum): from 28 s (64 atoms, 4 k-points) to 4.3 min (128 atoms, 2 k-points) on 16 vCPUs (AMD EPYC), summing to 7.5 min.", "Together these used 18 vCPU-hours.", "These runs were for 4 cuts of its faces together."]}}